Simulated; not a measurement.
{"title": "The residual resistivity of NiAl (CsCl type) with Nb on sites of Al, 2.8 for each 100 of all its sites, which is 6% of its Al sites", "composition, at.%": {"Ni": 50.0, "Al": 47.2, "Nb": 2.8}, "the perfect crystal": "NiAl (CsCl type), Pm-3m (221)", "series": ["The residual resistivity of NiAl (CsCl type) with Nb on sites of Al", "The residual resistivity of NiAl (CsCl type) with defects, about 3 for each 100 of all the crystal's sites", "The residual resistivity of aluminides with Nb on sites of Al, about 3 for each 100 of all the crystal's sites"], "method": "The Kubo–Greenwood formula, summed by our own script on the levels and velocities of plane-wave PAW DFT in VASP 6.6.1, in PBEsol, r²SCAN and LDA, all on structures that PBEsol relaxed at 400 eV on 2×2×2 k-points. Each method has one self-consistent run on each cell, on 8 other inequivalent k-points, at 400 eV, with a Gaussian smearing of 0.1 eV and the PBE PAW datasets Al, Ni and Nb_pv. The moments are collinear and began parallel, but were free to turn over, and no other magnetic order was tried. Each spin's resistivity is fitted alone, and the two are combined in parallel, as if no spin flipped. PBEsol comes first, since r²SCAN tends to overestimate metals' moments. Since weak moments are easily lost, each run's charge first settled without spin, and moments of 0.4 μB on each Ni then had 20 steps of plain mixing, before Pulay's. The atoms' relaxation lacked that care, and may have had smaller moments or none. The perfect crystal was run without spin. A periodic cell conducts perfectly by itself, so each one's conductivity, as a mean over directions, was summed with an added scattering rate η of 0.1 to 0.5 eV (a Lorentzian's half width), and fitted to 1/(ρ + aη) + cη. The result is the cells' mean ρ, and the extrapolation is our own. The atoms are at rest, so it leaves out phonons, as well as grain boundaries, surfaces, spin–orbit coupling and localisation beyond the cell.", "structures found by": "Three supercells of different shapes each had 106 Ni and 106 Al sites. In each, 6 random Al atoms were replaced by Nb. Each cell was shaken and relaxed on the learned potential PET-MAD, and PBEsol then relaxed its atoms and its cell. The disorder is frozen in, and wasn't annealed. We didn't calculate whether the crystal would hold so much, or would hold it in this form, so a real film may instead have other defects, clusters or a second phase.", "our tests": "We compared about 680 of our results with about 3 defects for each 100 sites, in PBEsol, with the dilute limit by another method and program, which they needn't match exactly. In hosts with ample carriers, about 530 defects with no spin gave a median of 0.99 times that limit, with four fifths between 0.78 and 1.22 times, and all between 0.3 and 2.5. Another 70 weak scatterers, whose limit is under 5 µΩ·cm, gave 0.8 to 2.3 times, and 34 that were run with spin 0.2 to 1.9. In semimetals and other hosts with few carriers, 46 gave 0.1 to 3.3 times. That leaves out the cases that we call unresolved and ten whose guests lay in another place, and no larger amount was compared. The functionals share these errors, so their spread is no bound on them.", "lab check": "This method narrowly passed its lab check on crystals. r²SCAN (or PBEsol, for three with moments) was off by a factor of 1.32 on average, where our limit for passing is 1.35, against the measured residual resistivities of 21 crystals with 2 to 26% of vacancies or solutes. It gave 0.6 to 1.3 times the measured value, but 3.5 times for one nitride whose perfect crystal is unstable. It put in the right order all ten pairs that differ only in amount, and whose measured values differ by over 20%. None had interstitials or exchanged atoms, and none was of NiAl, TiN, Ru, Mo, Rh or Ir.", "doubts": ["Its moments began parallel, and its electrons' spins never flip. Unaligned moments or spin–orbit coupling could raise the value. r²SCAN tends to overestimate metals' moments."], "results": {"PBEsol": {"the residual resistivity, in µΩ·cm": 38.5, "the same from each cell alone, µΩ·cm": [39.5, 36.8, 39.1], "the same from η of 0.2 to 0.6 eV, µΩ·cm": 41.5, "the same for each spin alone, along the starting moments and against them, as a mean over the cells with spin, µΩ·cm": [77, 77], "the same for the perfect crystal, which should give zero, µΩ·cm": 0.3, "states at the Fermi level, per eV and atom": 0.42, "the perfect crystal's states there": 0.39, "mean and largest size of an atom's moment, μB": [0.0, 0.07], "each cell's net moment and the sum of its atoms' moments' sizes, μB": [[0.2, 0.2], [0.0, 0.0], [0.0, 0.0]]}, "r²SCAN": {"the residual resistivity, in µΩ·cm": 36.3, "the same from each cell alone, µΩ·cm": [37.0, 34.8, 37.0], "the same from η of 0.2 to 0.6 eV, µΩ·cm": 39.5, "the same for each spin alone, along the starting moments and against them, as a mean over the cells with spin, µΩ·cm": [75, 70], "the same for the perfect crystal, which should give zero, µΩ·cm": 0.3, "states at the Fermi level, per eV and atom": 0.4, "the perfect crystal's states there": 0.38, "mean and largest size of an atom's moment, μB": [0.0, 0.34], "each cell's net moment and the sum of its atoms' moments' sizes, μB": [[1.2, 1.4], [1.0, 1.1], [0.0, 0.0]]}, "LDA": {"the residual resistivity, in µΩ·cm": 38.9, "the same from each cell alone, µΩ·cm": [40.0, 37.1, 39.7], "the same from η of 0.2 to 0.6 eV, µΩ·cm": 41.9, "the same for each spin alone, along the starting moments and against them, as a mean over the cells with spin, µΩ·cm": [78, 78], "the same for the perfect crystal, which should give zero, µΩ·cm": 0.3, "states at the Fermi level, per eV and atom": 0.42, "the perfect crystal's states there": 0.39, "mean and largest size of an atom's moment, μB": [0.0, 0.0], "each cell's net moment and the sum of its atoms' moments' sizes, μB": [[0.0, 0.0], [0.0, 0.0], [0.0, 0.0]]}}, "the methods' range, as % of their mean": 7, "the resistivity over the number of defects for each 100 of all the sites, µΩ·cm": {"PBEsol": 14, "r²SCAN": 13, "LDA": 14}, "each element's rough share of the states at the Fermi level within the atoms' spheres, in PBEsol, %": {"Ni": 84, "Al": 7, "Nb": 10}, "the relaxed cells, in PBEsol": {"density, g/cm³": 6.24, "the perfect crystal's density, g/cm³": 6.1, "swelling over the perfect crystal with as many sites, % by volume (unsure by 0.5 points or more)": 1.9, "the largest principal strain of any cell against the perfect crystal, at equal volumes, % (unsure by up to 2 points)": 0.2, "rms move of the atoms from their sites, Å": 0.04, "shortest and typical distance from an atom of the first element to the nearest of the second, Å": {"Nb–Nb": [2.86, 4.5], "Nb–Al": [2.85, 2.87], "Nb–Ni": [2.5, 2.52], "Al–Al": [2.79, 2.85], "Al–Ni": [2.42, 2.47], "Ni–Ni": [2.77, 2.84]}}, "the first cell": {"vectors, Å": [[0.0, -11.516, 5.75], [2.884, -5.752, -11.489], [14.413, 2.877, 2.871]], "atoms, Å": [["Al", 4.28, -10.13, -7.23], ["Al", 4.31, -15.8, -4.31], ["Al", 4.31, -12.93, -4.31], ["Al", 4.31, -12.95, -1.42], ["Al", 4.28, -10.09, -4.3], ["Al", 4.29, -10.1, -1.39], ["Al", 4.31, -10.08, 1.46], ["Al", 4.3, -10.06, 4.32], ["Al", 4.29, -7.21, -4.29], ["Al", 4.3, -7.2, -1.4], ["Al", 4.32, -7.2, 1.43], ["Al", 4.32, -7.19, 4.29], ["Al", 4.31, -4.27, -7.19], ["Al", 4.33, -4.31, -4.28], ["Al", 4.31, -4.31, -1.41], ["Al", 4.32, -4.33, 1.42], ["Al", 7.22, -10.09, -7.23], ["Al", 4.3, -12.96, 1.46], ["Al", 4.31, -1.42, -1.41], ["Al", 4.3, -1.45, 1.43], ["Al", 7.21, -15.79, -4.32], ["Al", 7.19, -12.93, -4.31], ["Al", 7.21, -12.93, -1.42], ["Al", 7.21, -10.08, -1.38], ["Al", 7.21, -10.08, 1.42], ["Al", 7.22, -7.21, -7.21], ["Al", 7.21, -7.21, -1.39], ["Al", 7.22, -7.2, 1.43], ["Al", 7.23, -7.17, 4.28], ["Al", 10.11, -12.93, -4.31], ["Al", 7.19, -4.3, -7.19], ["Al", 7.21, -4.3, -4.29], ["Al", 7.22, -4.32, -1.43], ["Al", 7.22, -4.33, 1.42], ["Al", 7.24, -4.33, 4.27], ["Al", 7.2, -12.96, 1.47], ["Al", 7.22, -1.47, -1.43], ["Al", 7.22, -1.44, 1.42], ["Al", 10.11, -7.21, -7.21], ["Al", 7.22, -10.06, 7.17], ["Al", 10.12, -12.93, -1.42], ["Al", 10.13, -10.07, -4.31], ["Al", 10.12, -10.08, -1.41], ["Al", 10.11, -10.07, 1.44], ["Al", 10.13, -10.07, 4.31], ["Al", 10.11, -7.21, -4.31], ["Al", 10.12, -7.19, -1.42], ["Al", 10.11, -7.19, 1.43], ["Al", 10.11, -7.19, 4.3], ["Al", 13.0, -12.92, -4.31], ["Al", 10.1, -4.33, -4.29], ["Al", 10.11, -4.32, -1.43], ["Al", 10.11, -4.33, 1.42], ["Al", 10.1, -4.33, 4.29], ["Al", 10.12, -1.45, -4.3], ["Al", 10.12, -1.45, -1.44], ["Al", 10.12, -1.46, 1.42], ["Al", 12.99, -7.21, -7.2], ["Al", 10.1, 1.45, 1.43], ["Al", 12.99, -12.94, -1.43], ["Al", 12.98, -10.07, -4.31], ["Al", 12.98, -10.07, -1.43], ["Al", 12.98, -10.06, 1.44], ["Al", 12.97, -10.06, 4.32], ["Al", 12.98, -7.21, -4.31], ["Al", 12.99, -7.2, -1.43], ["Al", 12.98, -7.2, 1.44], ["Al", 12.97, -7.2, 4.31], ["Al", 12.97, -7.18, 7.19], ["Al", 13.01, -4.31, -7.19], ["Al", 12.98, -4.34, -4.31], ["Al", 12.98, -4.33, -1.44], ["Al", 12.97, -4.34, 1.45], ["Al", 12.96, -4.34, 4.3], ["Al", 15.84, -10.08, -4.32], ["Al", 12.99, -1.43, -4.3], ["Al", 12.95, -1.44, -1.43], ["Al", 12.97, -1.45, 1.44], ["Al", 12.96, -1.46, 4.29], ["Al", 12.96, 1.46, 1.45], ["Al", 15.84, -4.3, -7.19], ["Al", 15.84, -12.93, -1.43], ["Al", 15.84, -10.07, -1.43], ["Al", 15.84, -10.06, 1.45], ["Al", 1.42, -12.92, 1.47], ["Al", 15.84, -7.21, -4.32], ["Al", 15.85, -7.21, -1.42], ["Al", 1.43, -10.08, -1.42], ["Al", 1.43, -10.08, 1.45], ["Al", 1.43, -10.06, 4.31], ["Al", 15.83, -4.31, -4.32], ["Al", 15.85, -4.35, -1.43], ["Al", 1.43, -7.21, -1.42], ["Al", 1.42, -7.21, 1.44], ["Al", 4.3, -12.95, -7.2], ["Al", 15.85, -1.42, -4.33], ["Al", 1.42, -4.31, -1.39], ["Al", 1.42, -4.33, 1.43], ["Al", 1.42, -1.42, -1.42], ["Al", 4.31, -7.19, -10.09], ["Ni", 14.37, -2.91, 5.72], ["Ni", 17.28, -14.36, -2.87], ["Ni", 2.87, -14.37, -5.74], ["Ni", 2.87, -14.36, -2.88], ["Ni", 2.84, -11.53, -5.75], ["Ni", 2.86, -11.52, -2.85], ["Ni", 2.86, -11.5, 0.02], ["Ni", 2.87, -11.5, 2.9], ["Ni", 2.84, -8.65, -8.65], ["Ni", 2.85, -8.67, -5.76], ["Ni", 2.86, -8.66, -2.84], ["Ni", 2.86, -8.65, 0.02], ["Ni", 2.86, -8.63, 2.86], ["Ni", 2.87, -5.72, -8.65], ["Ni", 2.87, -5.74, -5.74], ["Ni", 2.87, -5.77, -2.81], ["Ni", 2.87, -5.78, 0.02], ["Ni", 2.87, -5.79, 2.84], ["Ni", 2.87, -2.84, -5.73], ["Ni", 2.88, -2.85, -2.82], ["Ni", 2.87, -2.88, 0.01], ["Ni", 2.87, 0.02, 0.01], ["Ni", 5.74, -14.36, -5.75], ["Ni", 5.76, -14.35, -2.87], ["Ni", 5.73, -11.52, -5.78], ["Ni", 5.73, -11.52, -2.82], ["Ni", 5.75, -11.53, 0.03], ["Ni", 5.74, -11.54, 2.88], ["Ni", 5.76, -8.66, -8.67], ["Ni", 5.7, -8.76, -5.83], ["Ni", 5.69, -8.66, -2.76], ["Ni", 5.75, -8.64, 0.03], ["Ni", 5.75, -8.62, 2.85], ["Ni", 5.76, -8.59, 5.73], ["Ni", 5.77, -5.71, -8.66], ["Ni", 5.75, -5.7, -5.75], ["Ni", 5.73, -5.76, -2.82], ["Ni", 5.76, -5.75, 0.01], ["Ni", 5.78, -5.76, 2.83], ["Ni", 5.76, -2.85, -5.73], ["Ni", 5.76, -2.87, -2.84], ["Ni", 5.77, -2.89, 0.01], ["Ni", 5.79, -2.89, 2.82], ["Ni", 5.75, -0.02, 0.01], ["Ni", 8.64, -14.35, -2.87], ["Ni", 8.69, -11.5, -5.78], ["Ni", 8.69, -11.5, -2.83], ["Ni", 8.67, -11.52, 0.03], ["Ni", 8.69, -11.54, 2.87], ["Ni", 8.72, -8.67, -5.81], ["Ni", 8.72, -8.63, -2.8], ["Ni", 8.68, -8.63, 0.02], ["Ni", 8.69, -8.62, 2.86], ["Ni", 8.68, -8.6, 5.74], ["Ni", 8.64, -5.76, -8.66], ["Ni", 8.66, -5.77, -5.76], ["Ni", 8.67, -5.78, -2.84], ["Ni", 8.66, -5.76, 0.01], ["Ni", 8.67, -5.75, 2.84], ["Ni", 8.65, -2.84, -5.73], ["Ni", 8.67, -2.88, -2.86], ["Ni", 8.67, -2.9, 0.0], ["Ni", 8.68, -2.89, 2.84], ["Ni", 8.69, -0.02, 0.0], ["Ni", 11.58, -14.35, -2.89], ["Ni", 11.56, -11.5, -5.76], ["Ni", 11.56, -11.5, -2.86], ["Ni", 11.56, -11.5, 0.02], ["Ni", 11.55, -11.51, 2.87], ["Ni", 11.57, -8.64, -5.76], ["Ni", 11.57, -8.64, -2.85], ["Ni", 11.55, -8.63, 0.0], ["Ni", 11.55, -8.63, 2.87], ["Ni", 11.54, -8.63, 5.76], ["Ni", 11.58, -5.78, -8.64], ["Ni", 11.57, -5.78, -5.75], ["Ni", 11.56, -5.77, -2.86], ["Ni", 11.55, -5.77, 0.0], ["Ni", 11.53, -5.76, 2.86], ["Ni", 11.53, -5.76, 5.74], ["Ni", 11.56, -2.86, -5.72], ["Ni", 11.55, -2.89, -2.87], ["Ni", 11.54, -2.9, 0.0], ["Ni", 11.53, -2.89, 2.86], ["Ni", 11.54, 0.0, 0.01], ["Ni", 11.54, -0.01, 2.86], ["Ni", 14.42, -14.37, -2.87], ["Ni", 14.42, -11.5, -2.87], ["Ni", 14.41, -11.49, 0.0], ["Ni", 14.4, -11.49, 2.87], ["Ni", 14.4, -8.64, -5.76], ["Ni", 14.41, -8.64, -2.87], ["Ni", 14.41, -8.63, 0.01], ["Ni", 14.4, -8.62, 2.88], ["Ni", 14.4, -8.61, 5.77], ["Ni", 14.42, -5.77, -5.76], ["Ni", 14.41, -5.78, -2.87], ["Ni", 14.41, -5.78, 0.02], ["Ni", 14.41, -5.77, 2.88], ["Ni", 14.4, -5.76, 5.75], ["Ni", 14.41, -2.87, -5.75], ["Ni", 14.39, -2.89, -2.88], ["Ni", 14.4, -2.91, 0.03], ["Ni", 14.39, -2.91, 2.88], ["Ni", 14.38, 0.03, 0.04], ["Ni", 14.38, 0.0, 2.87], ["Nb", 4.33, -7.19, -7.21], ["Nb", 7.21, -10.08, -4.29], ["Nb", 7.22, -10.08, 4.3], ["Nb", 7.17, -7.22, -4.3], ["Nb", 10.11, -4.3, -7.2], ["Nb", 1.42, -4.3, -4.27]]}, "run_times": ["relaxations with the learned potential PET-MAD, and not DFT, 4 runs (212 atoms): 32 to 50 s each on 4 vCPUs (AMD EPYC).", "PBEsol test for moments, in VASP, 4 runs (212 atoms): 1,671 to 2,485 s each on 32 vCPUs (AMD EPYC).", "PBEsol relaxation, in VASP, 4 runs (212 atoms): 535 to 4,916 s each on 32 vCPUs (AMD EPYC, Intel Xeon).", "r²SCAN single point with optical matrix elements, in VASP, 6 runs (212 atoms): 2,941 to 20,036 s each on 32 vCPUs (AMD EPYC, Intel Xeon).", "PBEsol single point with optical matrix elements, in VASP, 6 runs (212 atoms): 1,692 to 7,015 s each on 32 vCPUs (AMD EPYC).", "LDA single point with optical matrix elements, in VASP, 6 runs (212 atoms): 1,559 to 7,174 s each on 32 vCPUs (AMD EPYC)."]}